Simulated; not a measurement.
{"formula": "Rb2ThF6", "space_group": "P-62m", "property": "orbital make-up of the electronic states", "method": {"name": "r²SCAN, with Löwdin's projections of the states", "program": "our DFT code", "known_error": "In our tests on 61 crystals, our DFT code and VASP agreed within 0.05 eV on a centre and 1 point on a share nine times in ten, but another choice of orbitals often changes a share by 10 to 60% of itself, and typically moves a centre by 0.1 eV, or by 0.3 for an early metal's d and 0.7 for a metal's p."}, "notes": ["Our DFT code projects the states on free atoms' orbitals, made orthogonal by Löwdin's method, and our own script averages over energy, so counts and shares are approximate.", "A shell's centre is the mean energy of the middle 80% of its filled states, over all its element's atoms, and its marks are the means around their 10% and 90% points. Its count includes its share of the bonds, so a formally empty shell has one too.", "What a shell has below the lowest energy that is counted, as in the 2s bands of N, O and F, is left out, so its count can be short.", "Energies are from the valence-band top, and states are counted down to −12 eV, or −17 for Rb 4p. A shell may have gaps between its marks, so its centre is a mean and needn't be a level. Weight in a distant band can pull a mark far out, and the centre too.", "The shares of the highest filled and the lowest empty state are means over any states that are degenerate with them. Those within 0.3 eV can differ, since a flatter band nearby can outweigh that state.", "In reality the 5f states of Th are much changed by spin–orbit coupling and by correlation, which are left out, so their figures are only a rough guide.", "The rest of the states lies in shells that aren't named, such as most elements' outer s, or in no orbital, as between the atoms. Most metals' empty p shells aren't projected on, so their neighbours' counts and shares take in part of that weight.", "The d shell of Th is wide enough to take in part of the neighbours' states, so its weight in the filled states can be too high.", "The f shell of Th is empty in the free atom, so its count is mixed in from other states, and its weight in the filled states depends much on the projection.", "r²SCAN puts the empty f levels of Th too low, so their share of the lowest empty states can be too high.", "These states are calculated without spin–orbit coupling, which would split Rb 4p, Th 5f and Th 6d.", "The remaining notes are on the crystal's structure and ground state.", "The gap of a halide in r²SCAN is typically 25 to 35% too narrow, by our tests."], "values": {"filled_shells": {"Rb 4p": {"electrons_per_atom": 6.0, "centre_eV": -6.55, "lower_mark_eV": -6.8, "upper_mark_eV": -6.1}, "Th 6d": {"electrons_per_atom": 1.1, "centre_eV": -2.12, "lower_mark_eV": -2.7, "upper_mark_eV": -1.0}, "Th 5f": {"electrons_per_atom": 0.5, "centre_eV": -1.28, "lower_mark_eV": -2.1, "upper_mark_eV": -0.5}, "F 2p": {"electrons_per_atom": 5.6, "centre_eV": -1.01, "lower_mark_eV": -2.3, "upper_mark_eV": -0.2}}, "shares_within_0.3_eV_of_the_valence_band_top_percent": {"F 2p": 97, "the rest": 2}, "shares_within_0.3_eV_of_the_conduction_band_bottom_percent": {"Th 5f": 83, "Th 6d": 7, "F 2p": 3, "the rest": 6}, "shares_of_the_highest_filled_state_percent": {"F 2p": 98, "the rest": 2}, "shares_of_the_lowest_empty_state_percent": {"Th 5f": 53, "Th 6d": 11, "F 2p": 3, "the rest": 33}}, "structure": {"cell": {"a": 6.854, "c": 3.837}, "sites": [["Rb", "2c", "1/3", "2/3", 0], ["Th", "1b", 0, 0, 0.5], ["F", "3f", 0.2201, 0, 0], ["F", "3g", 0.6657, 0, 0.5]], "relaxed_in": "r²SCAN", "starting_structure": "a measured one from the Crystallography Open Database"}, "ground_state": {"method": "r²SCAN", "program": "our DFT code", "energy_above_hull_meV_per_atom": 0, "magnetic_order": "none"}, "notes_on_the_results": {"notes": ["The highest energy at which Rb 4p holds most of the states is −6.26 eV, and the next band begins 3.35 eV above that."]}, "run_times": {"this_property": ["Our DFT code, r²SCAN single point with density of states (9 atoms, 175 k-points, 1,500-point k-mesh for the density of states): 11 s on 16 vCPUs (AMD EPYC)."]}}